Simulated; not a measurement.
{"material": "amorphous Ta₄₄Ti₃₀Si₂₁La₅ oxide", "nominal_atomic_percent": {"La": 1.56, "O": 68.7, "Si": 6.57, "Ta": 13.77, "Ti": 9.39}, "how_its_cells_were_made": "The learned potential PET-MAD-S 1.6 cooled 6 melts of about 100 atoms (starting temperature 4100 to 4400 K) at 91 to 97 K/ps, with its pressure corrected to DFT's, to 45% of their starting temperature, and then to 300 K in a few ps. VASP, in r²SCAN+rVV10 without spin, then relaxed each glass's atoms and volume at 0 K. Springs kept the hot anions from pairing. So fast a quench leaves more disorder than a real glass has, and the composition may really crystallise or unmix.", "cell": "Number 5 of 6. One cell's values scatter about the glass's.", "atoms_in_the_cell": {"La": 1, "O": 68, "Si": 7, "Ta": 13, "Ti": 10}, "structure": {"method": "A learned potential's quench, last relaxed in r²SCAN+rVV10 by our DFT code.", "cubic_cell_side_angstrom": 11.06, "positions_angstrom": {"La": [[1.19, 10.64, 1.17]], "O": [[7.2, 0.61, 7.01], [8.32, 10.23, 4.37], [1.28, 1.52, 10.64], [4.79, 8.89, 2.88], [10.05, 9.36, 1.76], [6.95, 5.18, 2.47], [0.13, 6.55, 6.1], [0.24, 3.91, 10.51], [8.61, 10.08, 10.75], [0.52, 4.96, 2.79], [0.55, 10.19, 3.72], [9.33, 7.78, 10.22], [9.42, 10.61, 8.06], [4.59, 6.64, 1.03], [8.26, 8.12, 3.05], [9.25, 4.18, 1.91], [9.65, 1.02, 6.04], [1.17, 0.92, 5.86], [4.6, 2.84, 0.32], [10.75, 7.51, 3.64], [2.54, 3.12, 2.9], [6.29, 7.9, 4.86], [7.38, 8.92, 7.03], [6.21, 4.83, 10.95], [7.48, 5.93, 6.49], [2.48, 7.0, 2.81], [10.76, 8.24, 8.14], [8.55, 3.7, 6.91], [9.71, 1.68, 10.29], [2.76, 8.24, 8.67], [7.54, 2.83, 0.47], [7.81, 3.01, 3.84], [7.15, 7.07, 0.47], [2.88, 9.01, 0.54], [4.36, 4.99, 3.23], [6.79, 1.05, 9.84], [3.11, 1.08, 1.36], [9.86, 8.91, 5.74], [0.47, 6.37, 10.18], [6.69, 6.49, 8.79], [0.27, 3.36, 6.36], [8.81, 5.2, 10.22], [4.58, 7.04, 7.15], [2.14, 5.05, 4.94], [8.57, 0.93, 1.86], [4.66, 2.06, 9.03], [3.77, 6.05, 9.6], [5.09, 2.29, 2.88], [5.21, 8.49, 10.2], [2.13, 5.72, 7.8], [2.41, 5.0, 0.9], [4.67, 1.14, 6.35], [6.81, 3.68, 8.77], [6.04, 4.21, 5.21], [6.98, 9.6, 1.65], [10.57, 2.26, 4.1], [1.29, 8.95, 6.2], [3.22, 0.06, 9.99], [9.29, 6.57, 1.35], [4.92, 10.17, 8.33], [3.5, 9.99, 5.49], [3.32, 0.81, 3.96], [2.58, 3.44, 9.53], [9.22, 5.25, 4.5], [9.74, 5.88, 8.21], [10.89, 2.13, 1.5], [5.82, 10.83, 4.39], [0.43, 10.05, 10.19]], "Si": [[9.97, 6.31, 9.76], [3.35, 6.8, 8.15], [3.53, 1.87, 2.72], [11.03, 2.4, 10.97], [4.41, 0.2, 5.05], [10.94, 1.92, 5.67], [11.02, 8.09, 6.56]], "Ta": [[5.88, 3.94, 3.4], [10.0, 9.49, 9.38], [7.95, 5.08, 8.21], [8.4, 8.51, 1.01], [5.6, 0.73, 8.0], [1.87, 5.02, 10.25], [10.04, 5.9, 2.98], [9.32, 2.43, 2.7], [5.58, 6.64, 10.45], [9.88, 9.21, 3.73], [6.54, 9.26, 3.56], [3.24, 1.88, 10.46], [2.46, 5.06, 3.02]], "Ti": [[7.92, 4.32, 5.4], [8.21, 1.02, 11.04], [1.73, 10.38, 5.23], [3.69, 9.37, 9.76], [8.54, 10.64, 6.42], [1.1, 5.05, 6.35], [7.85, 5.09, 0.86], [3.68, 7.93, 1.83], [6.12, 2.95, 10.31], [6.4, 7.54, 6.66]]}}, "density": {"method": "The volume that VASP's r²SCAN+rVV10 gave after the learned potential's quench.", "known_error": "It was 4% from the measured density (root mean square) in 45 oxide glasses and dense films.", "g_per_cm3": 5.22}, "thermal_conductivity": {"method": "Calculated by the harmonic theory of Allen and Feldman, in r²SCAN+rVV10 without spin, by our plane-wave PAW DFT code. That relaxed the cell's atoms again at its volume, to 0.003 eV/Å, and found its force constants by perturbation theory, at 500 eV and Γ. They were interpolated to 4×4×4 wavevectors, with the long-ranged forces of the Born charges. A mode's diffusivity sums its couplings to the others by the heat flux, and we gave that sum's delta function a Gaussian's standard deviation of 1.2 meV, which is four spacings of the lower half of the modes. The modes have Bose–Einstein statistics, and the structure is frozen at every temperature. Anharmonicity, the long free paths of sound waves, any electrons' heat and a film's interfaces are left out.", "known_error": "It usually reads low, and it failed its check on films. For about 55 bulk oxide glasses at room temperature, it gave a median 0.8 of the measured value, and 0.65 to 1.1 for eight in ten. About a quarter of those were measured as diffusivities, which we multiplied by our own heat capacities. For 19 oxide and nitride films the median was 0.8 too, but that range was 0.5 to 1.6, and it predicted the changes between one laboratory's films no better than assuming none. In–Zn and In–Ga–Zn oxides read 0.45 to 0.75, and no oxide of Hf or Zr could be checked. Other temperatures are nearly unchecked, and the cold values can be much lower still, as Si₃N₄'s was at 100 K.", "cautions": ["Some of these results are doubtful; see the notes after them."], "at_300_k_w_per_m_k": 0.701, "along_x_y_and_z_at_300_k_w_per_m_k": [0.712, 0.653, 0.74], "by_temperature_w_per_m_k": {"100 K": 0.36, "150 K": 0.488, "200 K": 0.58, "250 K": 0.649, "300 K": 0.701, "400 K": 0.773, "500 K": 0.817, "600 K": 0.846}, "notes_on_the_results": {"cautions": ["In this cell, some interpolated modes away from Γ are imaginary, and are left out."]}}, "dielectric_response": {"method": "Perturbation theory in r²SCAN+rVV10 by our DFT code, on a shifted 2×2×2 mesh, with the ions' part from the harmonic modes at Γ. One soft mode can dominate that part in a cell.", "known_error": "These weren't themselves checked against measurements. In 356 oxide cells both constants were a median 2% above those of a method in VASP, whose static constant erred by about 25% against measured oxides. That one was 1.6 to 1.8 times too high for five of nine films with much La or Zr, and only 0.4 to 0.6 of the four highest measured constants, those of Nb₂O₅, SrTa₂O₆, LaLuO₃ and a bismuth borate.", "electronic_dielectric_constant": 3.93, "static_dielectric_constant": 17.7, "mean_born_charges_e": {"La": 4.62, "O": -2.31, "Si": 3.97, "Ta": 5.96, "Ti": 4.72}}, "run_times": ["r²SCAN+rVV10 relaxation, perturbation theory with a field and Allen–Feldman sums in our DFT code (99 atoms): 648 s on 16 vCPUs (AMD EPYC)."]}